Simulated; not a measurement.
{"formula": "Mg3N2", "space_group": "Ia-3", "property": "Seebeck coefficient against doping and temperature", "of": {"carriers": "holes"}, "method": {"name": "Boltzmann equation at a constant relaxation time, on HSE06's bands with spin–orbit coupling, as our own script fitted them to its levels and r²SCAN's", "program": "The DFT code and BoltzTraP2 26.3.1"}, "notes": ["BoltzTraP2 interpolated the bands from 54 k-points that symmetry leaves distinct, and misses further points near the edges by about 3 meV.", "Each mass is that of one parabolic band with as many holes and the same conductivity or Seebeck coefficient.", "While one sign of carrier conducts, the coefficient depends on how the relaxation time changes with energy, and not on its length. The second set of values has scattering in proportion to the density of states, which in doped crystals missed measurements by more, nearly always falling short, and sometimes had the wrong sign.", "Doping only moves the Fermi level in the static crystal's bands, which is crude at 10²¹ per cm³. Phonon drag and polarons are left out, and whether the crystal can be so doped or so heated isn't calculated.", "The remaining notes are on the crystal's structure and ground state.", "The gap in r²SCAN is typically 20 to 30% too narrow, by our tests."], "caution": "Some of these results are doubtful; see the notes after them.", "values": {"net_doping_per_cm3": [1e+18, 1e+19, 1e+20, 1e+21], "seebeck_coefficient_microvolt_per_K": {"300 K": [782, 584, 385, 184], "600 K": [838, 640, 442, 244], "900 K": [875, 676, 478, 280]}, "seebeck_coefficient_with_scattering_by_density_of_states_microvolt_per_K": {"300 K": [764, 566, 367, 169], "600 K": [822, 624, 425, 228], "900 K": [860, 661, 463, 265]}, "conductivity_over_relaxation_time_1e18_per_ohm_m_s": {"300 K": [0.0066, 0.066, 0.66, 6.4], "600 K": [0.0053, 0.053, 0.53, 5.1], "900 K": [0.0044, 0.044, 0.44, 4.3]}, "fermi_level_below_the_valence_band_top_eV": {"300 K": [-0.18, -0.12, -0.06, 0.01], "600 K": [-0.41, -0.29, -0.17, -0.04], "900 K": [-0.65, -0.47, -0.29, -0.11]}, "conductivity_mass_in_electron_masses": {"300 K": [4.3, 4.3, 4.3, 4.4], "600 K": [5.3, 5.3, 5.3, 5.5], "900 K": [6.4, 6.4, 6.4, 6.6]}, "seebeck_mass_in_electron_masses": {"300 K": [9.4, 9.4, 9.3, 8.4], "600 K": [7.2, 7.2, 7.2, 7.0], "900 K": [6.4, 6.4, 6.4, 6.2]}, "highest_power_factor_over_relaxation_time_1e10_W_per_m_K2_s": {"300 K": 22, "600 K": 30, "900 K": 34}, "doping_at_that_power_factor_per_cm3": {"300 K": 1e+21, "600 K": 1e+21, "900 K": 1e+21}, "seebeck_coefficient_at_that_power_factor_microvolt_per_K": {"300 K": 184, "600 K": 244, "900 K": 280}, "gap_of_these_bands_eV": 2.75}, "structure": {"cell": {"a": 9.932}, "sites": [["Mg", "48e", 0.0978, 0.139, 0.6323], ["N", "8a", 0, 0, 0], ["N", "24d", 0.2808, 0, 0.25]], "relaxed_in": "r²SCAN", "starting_structure": "a calculated one from the Materials Project"}, "ground_state": {"method": "r²SCAN", "program": "dft", "energy_above_hull_meV_per_atom": 0, "magnetic_order": "none"}, "notes_on_the_results": {"notes": ["The bands are r²SCAN's, corrected by a fit to HSE06's own levels at 33 k-points. Near the edges the fit misses a point that is left out of it by about 3 meV, on average.", "The bands have a gap of 2.75 eV, against a gap of 2.21 eV in r²SCAN with spin–orbit coupling.", "Within 0.3 eV of their top, the valence bands have maxima at Γ (one valley, shared by 2 bands), at Γ (one valley, 0.02 eV lower), at N (6 valleys, 0.03 eV lower), at H (one valley, 0.10 eV lower) and further off at other points. Valleys with a barrier of under 15 meV between them count as one.", "The highest power factor is sought among the dopings of 10¹⁷ to 10²¹ per cm³ that give the coefficient the carriers' own sign, and leave the Fermi level within 0.5 eV of the gap. At 300, 600 and 900 K it is still rising at one of those limits."], "on_the_method": {"known_error": "In our only tests with gaps over 1 eV in r²SCAN, on three oxides and TiCoSb, whose gaps reach 2.2 eV, it fell short of all 14 measured coefficients, typically by a third."}}, "run_times": {"this_property": ["r²SCAN+SOC single point with band energies, 4 runs (40 atoms, 3×3×3 k-mesh): from 21 s (bands at 11 k-points) to 74 s (bands at 52 k-points) on 16 vCPUs (AMD EPYC), summing to 2.4 min.", "Gaussian-process model of a hybrid's correction to the bands, 3 runs: 1 s each on 4 vCPUs (AMD EPYC), summing to 3 s.", "HSE06+SOC single point with band energies, 5 runs (40 atoms, 2×2×2 k-mesh, bands at 6 k-points, light settings): 2.6 to 3.0 min each on 32 vCPUs (AMD EPYC), summing to 14 min.", "BoltzTraP2, band interpolation and Boltzmann transport (40 atoms, 27 bands, 54 irreducible k-points): 5 s on 4 vCPUs (AMD EPYC).", "BoltzTraP2, band interpolation and search for valleys (40 atoms, 27 bands, 54 irreducible k-points): 2 s on 4 vCPUs (AMD EPYC).", "Together these used 7.9 vCPU-hours."]}}